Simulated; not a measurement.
{"formula": "TiIrSb", "space_group": "F-43m", "property": "electronic permittivity and Born charges", "method": {"name": "HSE06 perturbation theory, with the ions held, on the structure from r²SCAN", "program": "dft", "known_error": "In our tests of HSE06 on 19 crystals without moments, the electronic permittivity was typically 2% from the measured one, and at worst 35% too low."}, "notes": ["The indices and the reflectance, at normal incidence, hold well below the gap and above the vibrations, and the polarisability is by Clausius and Mossotti's relation.", "The structure's stability wasn't tested in HSE06.", "The values leave out spin–orbit coupling.", "The remaining notes are on the crystal's structure and ground state.", "With spin–orbit coupling a gap in r²SCAN is usually too narrow, so it needn't be nearer the real one than the gap without."], "caution": "Some of these results are doubtful; see the notes after them.", "values": {"electronic_permittivity": 14.7, "refractive_index": 3.84, "principal_refractive_indices": [3.836, 3.836, 3.836], "birefringence": 0.0, "reflectance_below_the_gap": 0.344, "electronic_polarisability_Å3_per_formula_unit": 11.3, "electronic_permittivity_tensor": [[14.7, 0, 0], [0, 14.7, 0], [0, 0, 14.7]], "born_charges_e": [{"site": "Ti", "mean": 3.23}, {"site": "Ir", "mean": -5.71}, {"site": "Sb", "mean": 2.49}]}, "structure": {"cell": {"a": 6.137}, "sites": [["Ti", "4a", 0, 0, 0], ["Ir", "4c", 0.25, 0.25, 0.25], ["Sb", "4b", 0.5, 0.5, 0.5]], "relaxed_in": "r²SCAN", "starting_structure": "a calculated one from the Alexandria database"}, "ground_state": {"method": "r²SCAN", "program": "dft", "energy_above_hull_meV_per_atom": 0, "magnetic_order": "none"}, "notes_on_the_results": {"notes": ["Where the gap without exact exchange is narrow or closed, as it is here, HSE06's electronic permittivity can be far off.", "The remaining notes are on the crystal's structure and ground state.", "Without spin–orbit coupling, a narrow gap in r²SCAN of a compound of Sb, Te, Hg or Tl can be too wide as well as too narrow."]}, "run_times": {"this_property": ["HSE06 single point (3 atoms, 4×4×4 k-mesh): 5 s on 16 vCPUs (Intel Xeon).", "HSE06 DFPT permittivity and Born charges with their ground state (3 atoms, 4×4×4 k-mesh, further k-points of its own for the field's response): 19 s on 16 vCPUs (AMD EPYC).", "Together these used 6.4 vCPU-minutes."]}}